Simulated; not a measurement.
{"formula": "K3Bi2CrSe6", "space_group": "C2/m", "property": "band gap", "method": {"name": "HSE06, without phonons or spin–orbit coupling, but for the values that name the coupling", "program": "dft", "known_error": "In our tests on 44 magnetic insulators of 3d metals, HSE06 missed the measured gap, mostly an edge of absorption, by 0.7 eV on average, and was usually too wide."}, "notes": ["Whether the gap is direct is judged in the zone of the magnetic cell, which is twice as large as the crystal's primitive cell and folds its bands.", "HSE06 can open a false gap in a magnetic chalcogenide, pnictide or intermetallic compound of V, Cr, Fe, Co or Ni that is really a metal, or make a real gap far too wide: in one of our tests three times the measured one.", "That is with the moments along c, and is only an estimate, since a magnet's band edges may be other states in the two methods.", "The remaining notes are on the crystal's structure and ground state.", "r²SCAN+rVV10 can choose the wrong magnetic order, or give one to a crystal that really has none."], "caution": "The crystal's structure or ground state is in some doubt; see the notes after the results.", "values": {"band_gap_eV": 1.8, "gap_type": "indirect", "least_direct_gap_eV": 1.89, "band_gap_with_spin_orbit_eV": 1.65}, "structure": {"cell": {"a": 7.151, "b": 12.386, "c": 7.897, "beta": 107.72}, "sites": [["K", "2a", 0, 0, 0], ["K", "4g", 0, 0.3228, 0], ["Bi", "4h", 0, 0.1653, 0.5], ["Cr", "2d", 0, 0.5, 0.5], ["Se", "4i", 0.2704, 0, 0.7048], ["Se", "8j", 0.2166, 0.3502, 0.7011]], "relaxed_in": "r²SCAN+rVV10", "starting_structure": "a calculated one from the Alexandria database"}, "ground_state": {"method": "r²SCAN+rVV10", "program": "dft", "energy_above_hull_meV_per_atom": 35, "band_gap_eV": 1.38, "band_gap_with_spin_orbit_eV": 1.23, "magnetic_order": "antiferromagnetic", "kind_of_order_is_decided_in_this_method": false}, "notes_on_the_results": {"notes": ["The gap with spin–orbit coupling is HSE06's, less the 0.15 eV that the coupling takes from the gap in r²SCAN+rVV10 on this structure.", "The remaining notes are on the crystal's structure and ground state.", "The magnetic order is undecided, since the lowest states are too close to rank with confidence. The spins lie 7.2 Å or more apart and hardly couple, so they would be paramagnetic at all but the lowest temperatures.", "The gap depends on the order: in r²SCAN+rVV10 and on the same k-points, another state, with a net moment of 3.0 μB per formula unit, has a gap that is 0.10 eV narrower.", "The ground state's band edges weren't searched for again with spin–orbit coupling, so its gap with that may be too wide."]}, "run_times": {"this_property": ["HSE06 single point with band energies (24 atoms, 18 k-points, bands at 9 k-points, spin-polarised): 95 s on 32 vCPUs (Intel Xeon).", "PBEsol+U single point (24 atoms, 4 k-points, spin-polarised): 13 s on 4 vCPUs (Intel Xeon).", "HSE06 single point (24 atoms, 18 k-points, spin-polarised): 1.7 min on 32 vCPUs (Intel Xeon).", "Together these used 1.7 vCPU-hours."]}}